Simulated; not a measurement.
{"formula": "Bi2TeSCl2", "space_group": "P3m1", "property": "band gap", "method": {"name": "HSE06, without phonons or spin–orbit coupling, but for the values that name the coupling", "program": "dft", "known_error": "In our tests on 56 compounds of Tl, Pb or Bi, HSE06 without spin–orbit coupling missed the measured gap by 0.5 eV on average, and was usually too wide."}, "notes": ["HSE06's band edges were sought on its k-mesh, at points where the ground state's bands lie at or near their edges, and where its own levels pointed to a narrower gap. So a place that symmetry doesn't fix is usually taken from those bands, and is only rough.", "The change that spin–orbit coupling makes to the gap is from HSE06 made self-consistent with it.", "The gap with the coupling is the one to compare with measurement.", "In our tests on 16 gaps under 4 eV, HSE06 with the coupling was 0.2 eV narrower than measured on average, and it can be 1 eV narrower in an ionic crystal.", "Coordinates of k are in the reciprocal axes of the conventional cell.", "The remaining notes are on the crystal's structure and ground state.", "The ground state's two gaps alone don't show whether spin–orbit coupling has inverted the bands."], "values": {"band_gap_eV": 1.58, "gap_type": "indirect", "valence_top_at": "near k = (0.03, 0.05, 0.03)", "conduction_bottom_at": "A", "least_direct_gap_eV": 1.66, "least_direct_gap_at": "A", "band_gap_with_spin_orbit_eV": 0.6, "gap_type_with_spin_orbit": "direct, or nearly so", "least_direct_gap_with_spin_orbit_eV": 0.6}, "structure": {"cell": {"a": 4.14, "c": 12.312}, "sites": [["Bi", "1a", 0, 0, 0], ["Bi", "1b", "1/3", "2/3", 0.4677], ["Te", "1a", 0, 0, 0.6142], ["S", "1b", "1/3", "2/3", 0.1084], ["Cl", "1c", "2/3", "1/3", 0.329], ["Cl", "1c", "2/3", "1/3", 0.8596]], "relaxed_in": "r²SCAN+rVV10", "starting_structure": "a calculated one from the Open Quantum Materials Database"}, "ground_state": {"method": "r²SCAN+rVV10", "program": "dft", "energy_above_hull_meV_per_atom": 39, "band_gap_eV": 1.24, "band_gap_with_spin_orbit_eV": 0.41, "magnetic_order": "none"}, "notes_on_the_results": {"notes": ["At their nearest, the two edges' k-points lie 0.27 Å⁻¹ apart."]}, "run_times": {"this_property": ["HSE06 single point with band energies (6 atoms, 144 k-points, bands at 2 k-points): 66 s on 16 vCPUs (Intel Xeon).", "HSE06+SOC single point with band energies (6 atoms, 144 k-points, bands at 3 k-points): 9.7 min on 16 vCPUs (Intel Xeon).", "Together these used 2.9 vCPU-hours."]}}